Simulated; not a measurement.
{"formula": "C15H11AsOS2", "space_group": "Cc", "property": "orbital make-up of the electronic states", "method": {"name": "r²SCAN+rVV10, with Löwdin's projections of the states", "program": "our DFT code", "known_error": "In our tests on 61 crystals, our DFT code and VASP agreed within 0.05 eV on a centre and 1 point on a share nine times in ten, but another choice of orbitals often changes a share by 10 to 60% of itself, and typically moves a centre by 0.1 eV, or by 0.3 for an early metal's d and 0.7 for a metal's p."}, "notes": ["Our DFT code projects the states on free atoms' orbitals, made orthogonal by Löwdin's method, and our own script averages over energy, so counts and shares are approximate.", "A shell's centre is the mean energy of the middle 80% of its filled states, over all its element's atoms, and its marks are the means around their 10% and 90% points. Its count includes its share of the bonds, so a formally empty shell has one too.", "What a shell has below the lowest energy that is counted, as in the 2s bands of N, O and F, is left out, so its count can be short.", "Energies are from the valence-band top, and states are counted down to −12 eV, or −17 for As 4s. A shell may have gaps between its marks, so its centre is a mean and needn't be a level. Weight in a distant band can pull a mark far out, and the centre too.", "The shares of the highest filled and the lowest empty state are means over any states that are degenerate with them. Those within 0.3 eV can differ, since a flatter band nearby can outweigh that state.", "The rest of the states lies in shells that aren't named, such as most elements' outer s, or in no orbital, as between the atoms.", "The remaining notes are on the crystal's structure and ground state.", "In a crystal of molecules, the gap in r²SCAN+rVV10 was typically 35 to 45% narrower than by G₀W₀ in our tests."], "values": {"filled_shells": {"C 2p": {"electrons_per_atom": 2.8, "centre_eV": -5.01, "lower_mark_eV": -9.5, "upper_mark_eV": -1.1}, "H 1s": {"electrons_per_atom": 0.7, "centre_eV": -6.23, "lower_mark_eV": -9.9, "upper_mark_eV": -3.5}, "As 4s": {"electrons_per_atom": 1.5, "centre_eV": -9.49, "lower_mark_eV": -14.4, "upper_mark_eV": -1.7}, "As 4p": {"electrons_per_atom": 2.7, "centre_eV": -2.94, "lower_mark_eV": -6.9, "upper_mark_eV": -1.0}, "O 2p": {"electrons_per_atom": 4.2, "centre_eV": -4.98, "lower_mark_eV": -8.4, "upper_mark_eV": -1.4}, "S 3p": {"electrons_per_atom": 3.7, "centre_eV": -3.83, "lower_mark_eV": -7.7, "upper_mark_eV": -1.3}}, "shares_within_0.3_eV_of_the_valence_band_top_percent": {"C 2p": 94, "S 3p": 1, "O 2p": 1, "As 4p": 1, "the rest": 2}, "shares_within_0.3_eV_of_the_conduction_band_bottom_percent": {"C 2p": 70, "S 3p": 18, "As 4p": 3, "H 1s": 1, "As 4s": 1, "the rest": 7}, "shares_of_the_highest_filled_state_percent": {"C 2p": 95, "O 2p": 2, "S 3p": 1, "the rest": 2}, "shares_of_the_lowest_empty_state_percent": {"C 2p": 67, "S 3p": 18, "As 4p": 3, "H 1s": 2, "As 4s": 1, "the rest": 9}}, "structure": {"cell": {"a": 10.6, "b": 16.283, "c": 8.111, "beta": 100.49}, "sites": [["C", "4a", 0, 0.0217, 0], ["C", "4a", 0.0094, 0.1917, 0.9621], ["C", "4a", 0.05, 0.3405, 0.3659], ["C", "4a", 0.0873, 0.3752, 0.6487], ["C", "4a", 0.0941, 0.0572, 0.9225], ["C", "4a", 0.0984, 0.1424, 0.9036], ["C", "4a", 0.1325, 0.3332, 0.5226], ["C", "4a", 0.1662, 0.3707, 0.8117], ["C", "4a", 0.1924, 0.0721, 0.397], ["C", "4a", 0.2755, 0.3224, 0.8259], ["C", "4a", 0.2883, 0.3652, 0.1002], ["C", "4a", 0.3445, 0.3188, 0.9921], ["C", "4a", 0.4119, 0.4281, 0.5588], ["C", "4a", 0.4153, 0.3431, 0.5404], ["C", "4a", 0.4445, 0.1118, 0.8747], ["H", "4a", 0.0135, 0.2578, 0.9453], ["H", "4a", 0.0664, 0.3123, 0.251], ["H", "4a", 0.1074, 0.104, 0.3299], ["H", "4a", 0.1727, 0.1691, 0.8449], ["H", "4a", 0.2026, 0.0834, 0.5316], ["H", "4a", 0.2771, 0.094, 0.3523], ["H", "4a", 0.3207, 0.375, 0.2329], ["H", "4a", 0.3394, 0.4561, 0.6192], ["H", "4a", 0.3666, 0.0949, 0.7757], ["H", "4a", 0.4318, 0.2839, 0.0322], ["H", "4a", 0.4944, 0.4559, 0.0158], ["As", "4a", 0.2875, 0.2713, 0.6114], ["O", "4a", 0.1854, 0.0139, 0.863], ["S", "4a", 0.1507, 0.4132, 0.0003], ["S", "4a", 0.4433, 0.0775, 0.075]], "relaxed_in": "r²SCAN+rVV10", "starting_structure": "a measured one from the Crystallography Open Database"}, "ground_state": {"method": "r²SCAN+rVV10", "program": "our DFT code", "energy_above_hull_meV_per_atom": 260, "magnetic_order": "none"}, "run_times": {"this_property": ["Our DFT code, r²SCAN+rVV10 single point with density of states (60 atoms, 36 k-points, 7×7×7 k-mesh for the density of states): 3.0 min on 16 vCPUs (AMD EPYC)."]}}